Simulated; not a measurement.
{"material": "amorphous Si₄₁Al₃₈Ca₂₁ oxide", "nominal_atomic_percent": {"Al": 14.62, "Ca": 8.08, "O": 61.54, "Si": 15.77}, "how_its_cells_were_made": "The learned potential PET-MAD-S 1.6 cooled 6 melts of about 98 atoms (starting temperature 3600 to 4300 K) at 80 to 95 K/ps, with its pressure corrected to DFT's, to 45% of their starting temperature, and then to 300 K in a few ps. VASP, in r²SCAN+rVV10 without spin, then relaxed each glass's atoms and volume at 0 K. Springs kept the hot anions from pairing. So fast a quench leaves more disorder than a real glass has, and the composition may really crystallise or unmix.", "cells": 6, "density": {"method": "The volume that VASP's r²SCAN+rVV10 gave after the learned potential's quench.", "known_error": "It was 4% from the measured density (root mean square) in 45 oxide glasses and dense films.", "g_per_cm3": 2.75}, "thermal_conductivity": {"method": "Calculated by the harmonic theory of Allen and Feldman, in r²SCAN+rVV10 without spin, by our plane-wave PAW DFT code. That relaxed each cell's atoms again at its volume, to 0.003 eV/Å, and found its force constants by perturbation theory, at 500 eV and Γ. They were interpolated to 4×4×4 wavevectors, with the long-ranged forces of the Born charges. A mode's diffusivity sums its couplings to the others by the heat flux, and we gave that sum's delta function a Gaussian's standard deviation of 1.3 to 1.5 meV, which is four spacings of the lower half of the modes. The modes have Bose–Einstein statistics, and the structure is frozen at every temperature. Anharmonicity, the long free paths of sound waves, any electrons' heat and a film's interfaces are left out.", "known_error": "It usually reads low, and it failed its check on films. For about 55 bulk oxide glasses at room temperature, it gave a median 0.8 of the measured value, and 0.65 to 1.1 for eight in ten. About a quarter of those were measured as diffusivities, which we multiplied by our own heat capacities. For 19 oxide and nitride films the median was 0.8 too, but that range was 0.5 to 1.6, and it predicted the changes between one laboratory's films no better than assuming none. In–Zn and In–Ga–Zn oxides read 0.45 to 0.75, and no oxide of Hf or Zr could be checked. Other temperatures are nearly unchecked, and the cold values can be much lower still, as Si₃N₄'s was at 100 K.", "numerical_tests": "In tests on three to fourteen oxide cells each, other k-points, a higher cutoff or HSE06 moved the value at 300 K by under 2%. Twice the atoms moved Al₂O₃'s by 2%, and SiO₂'s by −1 ± 8%. VASP's force constants, with our own sum, agreed within 3% in two cells.", "cautions": ["Some of these results are doubtful; see the notes after them."], "at_300_k_w_per_m_k": 0.969, "its_standard_error_over_the_cells": 0.02, "by_cell_at_300_k_w_per_m_k": {"1": 0.931, "2": 0.945, "3": 0.925, "4": 1.01, "5": 0.941, "6": 1.07}, "thermal_diffusivity_at_300_k_mm2_per_s": 0.471, "by_temperature_w_per_m_k": {"100 K": 0.468, "150 K": 0.665, "200 K": 0.801, "250 K": 0.898, "300 K": 0.969, "400 K": 1.06, "500 K": 1.12, "600 K": 1.16}, "notes_on_the_results": {"cautions": ["In cell 5, some interpolated modes away from Γ are imaginary, and are left out.", "In cell 5, halving or doubling the Gaussian changes the value at 100 K by 13%."]}}, "minimum_thermal_conductivity": {"method": "Cahill and Pohl's formula, for comparison, with the speeds of sound from Voigt's averages of VASP's r²SCAN+rVV10 elastic constants. For those a learned potential proposed how the ions follow a strain.", "known_error": "For about 75 oxides and nitrides, the value at 300 K was a median 1.0 times the measured one, and 0.7 to 1.6 for eight in ten. Such cells' Young's moduli average about a fifth under the measured ones, so the speeds are probably a tenth low.", "longitudinal_and_transverse_speeds_km_per_s": [6.36, 3.62], "at_300_k_w_per_m_k": 1.1, "at_high_temperature_w_per_m_k": 1.4}, "thermodynamics": {"method": "Our harmonic sums over the same r²SCAN+rVV10 modes of our DFT code, at constant volume.", "known_error": "They weren't checked against measurements. They leave out anharmonicity, expansion, the glass transition and the configurational entropy.", "heat_capacity_j_per_g_k": {"100 K": 0.268, "150 K": 0.426, "200 K": 0.556, "250 K": 0.663, "300 K": 0.749, "400 K": 0.874, "500 K": 0.954, "600 K": 1.01}, "vibrational_entropy_at_300_k_j_per_k_and_mole_of_atoms": 15.2, "zero_point_energy_mev_per_atom": 91.8}, "vibrations": {"method": "Our sums over the same harmonic r²SCAN+rVV10 modes and Allen–Feldman diffusivities of our DFT code, with the cells pooled. A participation ratio is 1 where all atoms share a mode's energy equally.", "known_error": "They weren't checked against measurements. In four cells of various glasses, VASP's wavenumbers agreed within about 5 cm⁻¹ (root mean square). So small a cell describes the lowest band poorly, and overstates a localised mode's participation ratio.", "columns": ["per cent of the modes", "their mean diffusivity in mm²/s", "per cent of the conductivity at 300 K", "their mean participation ratio at Γ", "per cent of the infrared intensity at Γ, by the Born charges of every cell"], "by_wavenumber_per_cm": {"0 to 100": [5.1, 0.91, 15.2, 0.35, 0.5], "100 to 200": [13.8, 0.633, 27.6, 0.4, 2.4], "200 to 300": [14.6, 0.535, 22.9, 0.45, 4.5], "300 to 400": [13.4, 0.423, 14.9, 0.47, 7.5], "400 to 500": [11.5, 0.329, 8.6, 0.44, 10.3], "500 to 600": [7.7, 0.268, 4.0, 0.36, 6.3], "600 to 700": [7.4, 0.254, 2.9, 0.31, 8.3], "700 to 800": [6.4, 0.185, 1.5, 0.23, 8.1], "800 to 900": [4.0, 0.094, 0.4, 0.1, 11.7], "900 to 1000": [7.6, 0.183, 1.0, 0.16, 21.7], "1000 to 1100": [6.0, 0.213, 0.7, 0.16, 12.8], "1100 to 1200": [2.3, 0.2, 0.2, 0.08, 5.5], "1200 to 1300": [0.1, 0.055, 0.0, 0.02, 0.4]}}, "dielectric_response": {"method": "Perturbation theory in r²SCAN+rVV10 by our DFT code, on a shifted 2×2×2 mesh, with the ions' part from the harmonic modes at Γ. One soft mode can dominate that part in a cell, so these are medians over every cell.", "known_error": "These weren't themselves checked against measurements. In 356 oxide cells both constants were a median 2% above those of a method in VASP, whose static constant erred by about 25% against measured oxides. That one was 1.6 to 1.8 times too high for five of nine films with much La or Zr, and only 0.4 to 0.6 of the four highest measured constants, those of Nb₂O₅, SrTa₂O₆, LaLuO₃ and a bismuth borate.", "electronic_dielectric_constant": 2.56, "static_dielectric_constant": 7.28, "mean_born_charges_e": {"Al": 2.66, "Ca": 2.37, "O": -1.74, "Si": 3.09}}, "run_times": ["r²SCAN+rVV10 relaxation, perturbation theory with a field and Allen–Feldman sums in our DFT code, 6 runs (96 to 104 atoms): 346 to 490 s each on 16 vCPUs (AMD EPYC)."]}